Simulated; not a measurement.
{"formula": "CsErS2", "space_group": "P6_3/mmc", "property": "barrier to an ion's migration", "of": {"ion": "Cs", "charge": 1, "mechanism": "vacancy", "path": "the easiest"}, "method": {"name": "r²SCAN+rVV10 in a supercell, on paths from nudged elastic bands in the learned potential PET-OMat", "program": "Our DFT code, with UPET 0.3.1 and ASE 3.30 for the paths", "known_error": "For vacancies of singly charged cations in eleven crystals in our tests, plain r²SCAN missed measured barriers by 0.1 eV on average, and at worst by 0.3 eV."}, "notes": ["The barrier is the least energy, above the lowest form of one isolated vacancy, at which the hops that were found join into an endless path. The energy to make the vacancy, its binding to other defects, and zero-point motion are left out.", "The supercell has 72 atoms and repeats every 12.0 Å, with the crystal's lattice held. The vacancy is made by removing Cs⁺, against a uniform background charge, so no polaron goes with it.", "Each energy has its own size correction, for the strain between the defect and its periodic copies, which the potential finds in a cell of 216 atoms.", "The search follows a limited number of forms and hops, and can miss a lower path.", "Fixed settings of the search for hops, unless a run says otherwise: BFGS relaxes the defect's forms to 0.015 eV/Å or for 150 steps, whichever comes first. Each hop is first relaxed halfway along, in up to 5 of the roomiest ways past the atoms in between. Only hops that may bear on a barrier, and a few more, get a band, by one of those ways. Another way gets one only if its middle lies below that band's top, so a lower way can be missed. A band starts with 5 to 9 images between its ends, and has springs of 1 eV/Å² and the improved tangent. FIRE moves it to 0.3 eV/Å or for 25 steps, and then, with its top image climbing and looser limits for the others, to 0.04 eV/Å or for 80 steps. A band that passes a resting place is split there. A top image that hasn't settled is then moved on its own, by BFGS. A hop is given up if its ends relax to other places, if over 0.12 eV/Å is left on its top image, or if an atom jumps over 2.2 Å between images. In a larger cell BFGS relaxes each form and saddle to 0.01 eV/Å or for 110 steps, with a saddle kept from moving along its unstable mode, or along its band if none is found. It counts as lost there if its fastest atom's distance to one of its 4 nearest neighbours changes by over 0.3 Å. Any band still running 120 minutes into the search is stopped, and so is any relaxation at 180 minutes.", "Fixed settings of the denser bands in PET-OMat: up to 12 hops that still have no saddle, and may decide the easiest path or the barrier that was asked for, get such bands from two starts, and keep the lower. Those have 7 to 35 images between their ends, whatever number the run has set, and springs of 5 eV/Å². FIRE moves them whole for up to 250 steps, and only then do their top images climb, by BFGS. They are given up 220 minutes into the search, and in this potential the search's other two limits on time are 180 minutes longer than usual.", "Fixed settings of DFT's correction of a hop: it takes up to 10 quasi-Newton steps, which start from the potential's force constants and move no atom over 0.2 Å. They end once the next is predicted to change the energy by under 0.02 eV, or 0.06 after the last that is allowed, and that change is added. A saddle whose first forces reach 0.15 eV/Å (rms) is also tested by a step off it, if any step is left.", "The remaining notes are on the crystal's structure and ground state.", "Er is calculated as trivalent, with its 4f electrons held in the core, so their moment and levels are left out. Its PAW file is pslibrary's, regenerated with an added f projector that was set by agreement with VASP.", "The gap in r²SCAN+rVV10 is usually too narrow, but the 4f levels that are left out, above all Pr's and Tb's, can really lie inside a wide gap, and make the real one narrower still."], "caution": "Some of these results are doubtful; see the notes after them.", "values": {"barrier_eV": 0.53, "path_crosses_the_crystal": "in the ab plane", "hops_calculated_in_DFT": [{"between": "two Cs sites", "length_Å": 4.01, "direction": "along a", "saddle_above_the_lowest_form_eV": 0.53}], "neighbours_of_the_moving_ion": {"at_the_limiting_saddle": "2 S at 3.17 Å, 4 more S at 3.71 Å and 2 Er at 4.09 Å", "nearest_other_atom_there": "Cs at 3.40 Å", "nearest_S_there_had_they_not_moved": "3.00 Å", "nearest_S_when_it_is_on_its_lattice_site": "6 at 3.44 Å"}, "size_correction_in_the_barrier_eV": 0.0, "by_the_learned_potential_alone": {"barrier_eV": 0.5, "energies_along_the_limiting_hop_without_size_correction_eV": [0.0, 0.13, 0.33, 0.46, 0.5, 0.47, 0.34, 0.14, 0.0], "limiting_hop_bows_by_Å": 0.4}}, "structure": {"cell": {"a": 4.014, "c": 15.987}, "sites": [["Cs", "2c", "1/3", "2/3", 0.25], ["Er", "2a", 0, 0, 0], ["S", "4f", "1/3", "2/3", 0.5909]], "relaxed_in": "r²SCAN+rVV10", "starting_structure": "a calculated one from the Open Quantum Materials Database"}, "ground_state": {"method": "r²SCAN+rVV10", "program": "our DFT code", "energy_above_hull_meV_per_atom": 0, "magnetic_order_without_4f_moments": "none"}, "notes_on_the_results": {"notes": ["The potential's own figures, the neighbours at the saddle and the size corrections come from structures that the learned potential PET-OMat relaxed and DFT didn't. The potential was trained on PBE, and has no notion of charge.", "For the vacancy and the saddle, DFT's energy is that of a structure which the potential relaxed and DFT didn't, since DFT's forces on it were already small.", "On the potential's vacancy and saddle, r²SCAN+rVV10 found forces of 0.02 eV/Å (rms), for which the change from relaxing, under 0.02 eV, was only estimated.", "No barrier is given for all three directions, since Cs's sites don't join up in all three directions by hops of up to 6.3 Å, the longest that the search follows.", "To the potential this lattice is squeezed, with a mean pressure of 1.4 GPa, which can shift its own values.", "In the supercell the potential has 0.50 eV for the saddle that limits its own easiest path, and on the same structures, with no atom moved, a second potential, MACE-MPA-0, has 0.52 eV."]}, "run_times": {"this_property": ["The learned potential PET-OMat, relaxations and nudged elastic bands for a vacancy's hops, then single points of the smaller cell in MACE-MPA-0 (71 atoms, at least 1 path, minima and saddles relaxed again with 215 atoms): 41 s on 16 vCPUs (AMD EPYC).", "The learned potential PET-OMat, finite-difference Hessian to precondition DFT's steps, 2 runs (71 atoms): 50 to 51 s each on 4 vCPUs (AMD EPYC).", "Our DFT code, r²SCAN+rVV10 single point, 2 runs (71 atoms, 1 k-point, charged cell): 9 to 14 s each on 16 vCPUs (AMD EPYC).", "Together these used 24 vCPU-minutes."]}}